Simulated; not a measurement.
{"formula": "C12H8ClFN4O7", "space_group": "P-1", "property": "Bader charges", "method": {"name": "r²SCAN+rVV10, with Bader's analysis of the density", "program": "our DFT code", "known_error": "In our tests on over 100 crystals, our DFT code's and VASP's mean charges of an element differed by 0.01 e in the median, and by about 0.3 e at most, in perchlorates, where our DFT code's match a calculation with all the electrons."}, "notes": ["Sites are numbered by element in the order of the structure's list, and are given only where an element's atoms differ by 0.05 e or more.", "A Bader charge is not an oxidation state: in a salt it's usually smaller, and in an alloy it also counts how the atoms share the space.", "Our own script averages the atoms' charges, and gives any maximum of the density on a bond between two like atoms of a non-metal or metalloid to those atoms.", "The remaining notes are on the crystal's structure and ground state.", "In a crystal of molecules, the gap in r²SCAN+rVV10 was typically 35 to 45% narrower than by G₀W₀ in our tests."], "structure": {"cell": {"a": 4.41, "b": 11.725, "c": 13.208, "alpha": 93, "beta": 89.68, "gamma": 95.74}, "sites": [["C", "2i", 0.0191, 0.3486, 0.2233], ["C", "2i", 0.0452, 0.3069, 0.6276], ["C", "2i", 0.0763, 0.7649, 0.7631], ["C", "2i", 0.0724, 0.2455, 0.7135], ["C", "2i", 0.1122, 0.8563, 0.278], ["C", "2i", 0.1033, 0.5961, 0.855], ["C", "2i", 0.1626, 0.7354, 0.4474], ["C", "2i", 0.2981, 0.8324, 0.8275], ["C", "2i", 0.3204, 0.8987, 0.3523], ["C", "2i", 0.3103, 0.6543, 0.9228], ["C", "2i", 0.3459, 0.8371, 0.4382], ["C", "2i", 0.4019, 0.768, 0.9087], ["H", "2i", 0.0271, 0.8705, 0.1259], ["H", "2i", 0.0965, 0.0239, 0.8031], ["H", "2i", 0.1845, 0.3946, 0.2745], ["H", "2i", 0.2349, 0.2774, 0.7721], ["H", "2i", 0.2789, 0.9753, 0.1748], ["H", "2i", 0.399, 0.6124, 0.9858], ["H", "2i", 0.4627, 0.9783, 0.3433], ["H", "2i", 0.5078, 0.8656, 0.4979], ["O", "2i", 0.0712, 0.9029, 0.6447], ["O", "2i", 0.15, 0.4238, 0.9255], ["O", "2i", 0.1961, 0.1009, 0.0407], ["O", "2i", 0.2299, 0.5644, 0.1759], ["O", "2i", 0.3064, 0.2298, 0.3532], ["O", "2i", 0.377, 0.9376, 0.8198], ["O", "2i", 0.4417, 0.1993, 0.9265], ["N", "2i", 0.0016, 0.4773, 0.8687], ["N", "2i", 0.0612, 0.1837, 0.3206], ["N", "2i", 0.0807, 0.9227, 0.1889], ["N", "2i", 0.3997, 0.1733, 0.0152], ["Cl", "2i", 0.262, 0.4353, 0.6128], ["F", "2i", 0.1863, 0.6755, 0.5298]], "relaxed_in": "r²SCAN+rVV10", "starting_structure": "a measured one from the Crystallography Open Database"}, "values": {"mean_charges_e": {"C": 0.25, "H": 0.28, "O": -0.6, "N": -0.04, "Cl": -0.19, "F": -0.68}, "charges_of_unlike_sites_e": {"C1": 0.05, "C2": 0.11, "C3": 0.27, "C4": 0.05, "C5": 0.27, "C6": 0.31, "C7": 0.56, "C8": 1.0, "C9": 0.02, "C10": 0.06, "C11": 0.04, "C12": 0.26, "H1": 0.47, "H2": 0.53, "H3": 0.17, "H4": 0.12, "H5": 0.53, "H6": 0.17, "H7": 0.12, "H8": 0.12, "O1": -0.49, "O2": -0.51, "O3": -0.49, "O4": -0.48, "O5": -0.49, "O6": -1.23, "O7": -0.5, "N1": 0.34, "N2": 0.35, "N3": -1.18, "N4": 0.33}, "mean_basin_volumes_Å3": {"C": 9.4, "H": 4.4, "O": 15.4, "N": 8.4, "Cl": 30.8, "F": 14.6}}, "ground_state": {"method": "r²SCAN+rVV10", "program": "our DFT code", "energy_above_hull_meV_per_atom": 522, "magnetic_order": "none"}, "notes_on_the_results": {"notes": ["The remaining notes are on the crystal's structure and ground state.", "Its volume ends 5% smaller than in the measured structure from which it began. The calculation leaves out thermal and zero-point expansion."]}, "run_times": {"this_property": ["Our DFT code, r²SCAN+rVV10 single point with Bader charges (66 atoms, 64 k-points): 79 s on 16 vCPUs (Intel Xeon)."]}}